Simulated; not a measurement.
{"reaction": "Co(vtms)(CO)2(NO) → Co(CO)2(NO) + SiMe3(vinyl)", "what": "Loss of vtms from dicarbonyl(nitrosyl)(vinyltrimethylsilane)cobalt as a neutral molecule, in the gas", "ligands": {"vtms": "vinyltrimethylsilane", "CO": "carbonyl", "NO": "nitrosyl"}, "about": "Each species is calculated as one uncharged molecule in vacuum, in its lowest form found, whatever its form in a real solid, liquid or vapour. Molecules are chosen to fill series, and some have never been made.", "series": ["Loss of L from Co(CO)2(NO)L as a neutral molecule, in the gas"], "method": {"program": "The DFT code, in Gaussian basis sets, with all electrons and scalar relativity (X2C).", "structures": "Shapes, conformers and spins were searched with the learned potential OrbMol-v2. The lowest few of each spin were then relaxed in PBE0-D3(BJ), which also gave the harmonic vibrations. That used x2c-TZVPPall on C and H, and the energies' basis on other atoms.", "energies": "Single points on those structures, each with a search for lower electronic states, in x2c-TZVPPall (quadruple zeta from K on) with added diffuse functions, and with no counterpoise correction. Open shells are unrestricted, and so is a singlet where that lowers it. Each species has the spin that is lowest in ωB97M-V, which is the main method. ωB97M(2) is a double hybrid. Its second-order term can fail badly for a partly filled d shell, above all in the first row.", "thermal_terms": "An ideal gas at 1 bar, of rigid rotors with PBE0-D3(BJ)'s unscaled harmonic vibrations. The entropy of modes under about 100 cm⁻¹ is damped by Grimme's formula. Only one conformer counts, so entropies and free energies of floppy molecules are rough. All the methods share these terms, and the spin–orbit shift.", "charges_and_bond_orders": "Intrinsic charges and spin populations come from the DFT code's own form of intrinsic atomic orbitals, and bond orders are Wiberg–Mayer indices in similar orbitals.", "spin_orbit_coupling": "Only degenerate radicals' first-order lowering is counted, from their PBE0 orbitals, or for a free atom from the DFT code's built-in PBE atom."}, "check_against_measurements": "On 25 measured binding enthalpies of neutral ligands (mostly CO on transition metals, and amines and ethers on group 13), ωB97M-V is off by a mean of 13 kJ/mol (12%), and misses the marks that were set beforehand. Its changes between like molecules are 52% off, and 23 of the 27 clear ones have the right sign. The other methods' mean errors are PBE0-D3(BJ) 14% (a miss), r²SCAN-D4 17% (a miss), ωB97M(2) 27% (a miss), CCSD(T) 9.9% on 18. CCSD(T)'s leaves out 2 cases with a free Cu atom or opposed spins, withheld by a rule made after this check showed that such values can be far off.", "check_of_the_search": "Of 139 random reactions that were searched again, with 2.5 times the effort and other random starts, 0 of 263 species and 2 of 32 saddles came out over 4 kJ/mol lower. The largest fall in a barrier was 41 kJ/mol (13%). The reaction enthalpies moved by a mean of 0.1 kJ/mol (0.04%). That leaves out 1 whose repeat hadn't ended.", "doubts": ["Some of these results are doubtful; see the notes after them."], "products_less_reactants": {"enthalpy_at_298_K_kJ_per_mol": {"ωB97M-V": 99.5, "PBE0-D3(BJ)": 112.4, "r²SCAN-D4": 147.4, "ωB97M(2)": 213.0}, "agreement": "The 4 values agree on its sign. They span 114 kJ/mol, or 114% of ωB97M-V's.", "no_value": {"CCSD(T)": "A species has opposed spins, which this run wasn't set up to hold."}, "its_parts_kJ_per_mol": {"ωB97M-V electronic energy": 107.1, "spin–orbit shift": 0.0, "PBE0-D3(BJ) zero-point energy": -8.6, "heating to 298 K": 1.1}, "PBE0-D3(BJ)_entropy_at_298_K_J_per_mol_K": 196, "ωB97M-V_Gibbs_energy_at_1_bar_kJ_per_mol": {"298 K": 41, "500 K": -1, "700 K": -42}, "D3(BJ)_dispersion's_part_of_PBE0's_value_kJ_per_mol": 24.2}, "the_broken_bond_in_PBE0-D3(BJ)": {"ligand": "vtms", "binds": "by 2 of its 2 possible donor atoms", "distances_Å": {"Co–C": [2.133, 2.148]}, "sum_of_those_bonds'_orders": 0.54, "ligand's_intrinsic_charge_e": -0.13, "ligand's_Bader_charge_e": -0.03, "electronic_energy_to_part_the_unrelaxed_fragments_kJ_per_mol": 157, "their_relaxation_afterwards_kJ_per_mol": {"the rest": -17, "the ligand": -20}}, "ceilings_on_the_rate": {"method": "A rough ceiling, as no path was searched: the equilibrium constant, times the rate at which the two products would rejoin if every collision of hard spheres 5 Å across did so, and at most kT/h. A barrier to rejoining, a change of spin or the need to line up makes the real rate lower, perhaps by powers of ten. It's the forward rate alone, in the high-pressure limit, so a small molecule at a reactor's pressure can be far slower, and a surface far faster. The rates aren't checked against measurements, and an error of 10 kJ/mol changes one 8-fold at 300 °C. The methods share their entropies, whose error can be tenfold too, and isn't in the spread.", "200 °C": {"log10_of_the_rate_per_s": {"ωB97M-V": 9.2, "PBE0-D3(BJ)": 7.7, "r²SCAN-D4": 3.9, "ωB97M(2)": -3.4}, "spread_across_methods_in_powers_of_ten": 12.5, "in_ωB97M-V": {"set_by": "the products' parting", "ΔH_kJ_per_mol": 98, "log10_of_the_prefactor_of_exp(−ΔH/RT)_per_s": 19.9}}, "300 °C": {"log10_of_the_rate_per_s": {"ωB97M-V": 11.1, "PBE0-D3(BJ)": 9.9, "r²SCAN-D4": 6.7, "ωB97M(2)": 0.8}, "spread_across_methods_in_powers_of_ten": 10.3, "in_ωB97M-V": {"set_by": "the products' parting", "ΔH_kJ_per_mol": 96, "log10_of_the_prefactor_of_exp(−ΔH/RT)_per_s": 19.9}}, "400 °C": {"log10_of_the_rate_per_s": {"ωB97M-V": 12.5, "PBE0-D3(BJ)": 11.5, "r²SCAN-D4": 8.7, "ωB97M(2)": 3.7}, "spread_across_methods_in_powers_of_ten": 8.8, "in_ωB97M-V": {"set_by": "the products' parting", "ΔH_kJ_per_mol": 95, "log10_of_the_prefactor_of_exp(−ΔH/RT)_per_s": 19.8}}}, "species": [{"species": "Co(vtms)(CO)2(NO)", "name": "dicarbonyl(nitrosyl)(vinyltrimethylsilane)cobalt", "formula": "C7H12CoNO3Si", "spin": "singlet", "⟨S²⟩_in_ωB97M-V": 0.691, "starts_relaxed": {"by the learned potential": 32, "by DFT, until clearly higher": 3}, "in_PBE0-D3(BJ)": {"bonds_to_the_centre": [{"ligand": "vtms", "count": 1, "binds": "by 2 of its 2 possible donor atoms", "distances_Å": {"Co–C": [2.133, 2.148]}, "sum_of_those_bonds'_orders": 0.54, "ligand's_intrinsic_charge_e": -0.13}, {"ligand": "CO", "count": 2, "distances_Å": {"Co–C": 1.784}, "bond_order": 0.72, "relaxed_force_constant_N_per_m": 244, "ligand's_intrinsic_charge_e": -0.16}, {"ligand": "NO", "count": 1, "distances_Å": {"Co–N": 1.669}, "bond_order": 0.98, "relaxed_force_constant_N_per_m": 288, "ligand's_intrinsic_charge_e": -0.3}], "angles_degrees": {"C–Co–C": [102], "C–Co–N": [114, 115], "C–Co–vtms": [104], "N–Co–vtms": [117]}, "centre's_charge_e": {"intrinsic": 0.76, "Bader": 0.72}, "centre's_intrinsic_spin_population": 1.0, "dipole_moment_D": 2.21, "highest_filled_level_eV": -6.53, "orbital_gap_eV": 4.82, "zero_point_energy_kJ_per_mol": 471.9, "entropy_at_298_K_J_per_mol_K": 568, "strongest_harmonic_infrared_bands_[cm⁻¹,km/mol]": [[856, 127], [866, 180], [1884, 990], [2112, 906], [2150, 679]], "atoms_Å": "Co 0.000 0.000 0.000; C -0.908 1.909 0.291; C -1.738 0.949 0.833; Si -3.291 0.283 0.007; C -3.381 -1.581 0.140; C -4.733 1.028 0.947; C -3.359 0.835 -1.778; H -1.056 2.265 -0.722; H -0.288 2.539 0.919; H -1.693 0.835 1.915; H -4.355 -1.939 -0.200; H -3.250 -1.909 1.174; H -2.612 -2.064 -0.465; H -4.713 0.736 1.999; H -5.685 0.693 0.527; H -4.711 2.119 0.902; H -2.533 0.441 -2.370; H -4.288 0.484 -2.233; H -3.348 1.925 -1.856; C 1.592 0.753 0.283; O 2.623 1.205 0.444; C -0.070 -1.200 1.321; O -0.101 -1.986 2.142; N -0.189 -0.639 -1.530; O -0.155 -1.195 -2.545"}}, {"species": "Co(CO)2(NO)", "name": "dicarbonyl(nitrosyl)cobalt", "formula": "C2CoNO3", "spin": "singlet", "⟨S²⟩_in_ωB97M-V": 1.048, "starts_relaxed": {"by the learned potential": 16, "by DFT, until clearly higher": 6}, "in_PBE0-D3(BJ)": {"bonds_to_the_centre": [{"ligand": "CO", "count": 2, "distances_Å": {"Co–C": 1.808}, "bond_order": 0.74, "relaxed_force_constant_N_per_m": 226, "ligand's_intrinsic_charge_e": -0.16}, {"ligand": "NO", "count": 1, "distances_Å": {"Co–N": 1.682}, "bond_order": 0.94, "relaxed_force_constant_N_per_m": 304, "ligand's_intrinsic_charge_e": -0.35}], "angles_degrees": {"C–Co–C": [108], "C–Co–N": [121]}, "centre's_charge_e": {"intrinsic": 0.67, "Bader": 0.75}, "centre's_intrinsic_spin_population": 1.34, "dipole_moment_D": 1.57, "highest_filled_level_eV": -6.55, "orbital_gap_eV": 3.68, "zero_point_energy_kJ_per_mol": 61.1, "entropy_at_298_K_J_per_mol_K": 370, "strongest_harmonic_infrared_bands_[cm⁻¹,km/mol]": [[396, 42], [469, 74], [1877, 1024], [2114, 1407], [2177, 461]], "atoms_Å": "Co 0.000 0.000 0.000; C -0.309 1.130 -1.377; O -0.464 1.918 -2.178; C 1.664 -0.680 -0.195; O 2.744 -1.023 -0.256; N -0.623 0.320 1.529; O -0.992 0.613 2.592"}}, {"species": "SiMe3(vinyl)", "name": "vinyltrimethylsilane", "formula": "C5H12Si", "smiles": "C=C[Si](C)(C)C", "spin": "singlet"}], "notes_on_the_results": {"doubts": ["Without the double hybrid the functionals' values of the reaction energy still span 48 kJ/mol, and no CCSD(T) decides between them.", "The reaction energy by ωB97M(2) lies 66 kJ/mol outside the range of ωB97M-V, PBE0-D3(BJ) and r²SCAN-D4. Either side may be wrong, as where one determinant describes a species badly.", "In ωB97M-V, Co(vtms)(CO)2(NO) is a mixture of spins (⟨S²⟩ is 0.69, against 0.00 for a pure singlet), and its energy isn't corrected for that.", "The DFT code warned of Co(vtms)(CO)2(NO) in r²SCAN-D4 (changed spin), so that method's value is less sure.", "In ωB97M-V, Co(CO)2(NO) is a mixture of spins (⟨S²⟩ is 1.05, against 0.00 for a pure singlet), and its energy isn't corrected for that.", "The DFT code warned of Co(CO)2(NO) in r²SCAN-D4 (changed spin), so that method's value is less sure."]}, "run_times": ["search over shapes, conformers and spins, with the learned potential OrbMol-v2, 3 runs (7 to 25 atoms): 37 to 305 s each on 4 vCPUs (AMD EPYC).", "PBE0-D3(BJ) relaxations and vibrations, in the DFT code (25 atoms): 2,477 s on 16 vCPUs (AMD EPYC).", "single points in four functionals, with PBE0's charges and bond orders, in the DFT code (25 atoms): 474 s on 16 vCPUs (AMD EPYC).", "PBE0-D3(BJ) relaxations and vibrations, in the DFT code (7 atoms): 2,019 s on 4 vCPUs (AMD EPYC).", "single points in four functionals, with PBE0's charges and bond orders, in the DFT code (7 atoms): 264 s on 4 vCPUs (AMD EPYC).", "PBE0-D3(BJ) relaxations and vibrations, in the DFT code (18 atoms): 46 s on 8 vCPUs (AMD EPYC).", "single points in four functionals, with PBE0's charges and bond orders, in the DFT code (18 atoms): 44 s on 8 vCPUs (AMD EPYC).", "CCSD(T) in a triple-zeta basis, and MP2 in a quadruple-zeta one, in the DFT code (25 atoms): 168 s on one H200.", "CCSD(T) in a triple-zeta basis, and MP2 in a quadruple-zeta one, in the DFT code (25 atoms): 181 s on one H100.", "CCSD(T) in a triple-zeta basis, and MP2 in a quadruple-zeta one, in the DFT code, 2 runs (7 atoms): 243 to 324 s each on 8 vCPUs (AMD EPYC).", "CCSD(T) in a triple-zeta basis, and MP2 in a quadruple-zeta one, in the DFT code (18 atoms): 98 s on 16 vCPUs (AMD EPYC).", "PBE0-D3(BJ) single points of the two unrelaxed fragments, in the DFT code (7 atoms): 38 s on 8 vCPUs (AMD EPYC)."]}